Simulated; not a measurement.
{"formula": "CsNaSbCl6", "space_group": "P312", "property": "magnetic ground state among collinear orders", "method": {"name": "r²SCAN+rVV10", "program": "dft", "known_error": "On insulators without a U in our tests, it told rightly whether a magnet has a net moment or is an antiferromagnet in 124 of 135, missed measured ordered moments by 0.4 μB on average, and gave an order to 9 of 22 that really have none. Its competing phases and elements may have used any of our builds. Put on one zero, their energies agreed within 0.13 meV per atom in nine of ten, but about one magnetic run in fifty ended in another state."}, "notes": ["The moments are spins alone, and a site's is that within a sphere whose radius is about 0.4 of its atom's shortest bond.", "The values with spin–orbit coupling rest on a further run, with no atom moved and the spins started along c. All the others leave it out."], "caution": "Some of these results are doubtful; see the notes after them.", "values": {"magnetic_order": "antiferromagnetic", "kind_of_order_is_decided_in_this_method": false, "net_moment_μB_per_formula_unit": 0.0, "site_moments_μB": {"Sb": [0.19, -0.19], "Cl": [0.1, -0.1]}, "with_spin_orbit": {"sizes_of_spin_moments_μB": {"Sb": 0.19}}, "without_it_on_the_same_k_points": {"sizes_of_spin_moments_μB": {"Sb": 0.19}}, "list_of_orders": [{"order": "the ground state's order (spins opposed in none of the Sb–Sb pairs at 6.90 Å and all at 7.56 Å)", "energy_meV_per_magnetic_atom": -0.2}, {"order": "spins opposed in 2/3 of the Sb–Sb pairs at 6.90 Å and all at 7.56 Å", "energy_meV_per_magnetic_atom": -0.1}, {"order": "spins opposed in 2/3 of the Sb–Sb pairs at 6.90 Å and none at 7.56 Å", "energy_meV_per_magnetic_atom": 0.0}, {"order": "parallel spins", "energy_meV_per_magnetic_atom": 0}]}, "structure": {"cell": {"a": 6.897, "c": 7.555}, "sites": [["Cs", "1a", 0, 0, 0], ["Na", "1d", "1/3", "2/3", 0.5], ["Sb", "1f", "2/3", "1/3", 0.5], ["Cl", "6l", 0.3798, 0.0259, 0.6945]], "relaxed_in": "r²SCAN+rVV10", "starting_structure": "a calculated one from the Alexandria database"}, "ground_state": {"method": "r²SCAN+rVV10", "program": "dft", "energy_above_hull_meV_per_atom": 96}, "notes_on_the_results": {"notes": ["By their coarse meshes of k-points, the list's energies can be several meV off.", "The magnetic order is undecided, since the lowest states are too close to rank with confidence. One of them has a net moment of 1.0 μB per formula unit, and the values are for another. Spins are parallel out to 4.39 Å, and opposed in all of the Cl–Cl pairs at 4.97 Å and in none at 5.04 Å. The spins form (001) layers 1.5 to 4.6 Å apart, three up and three down. With its spins parallel, the net moment is 1.00 μB per formula unit, which counts the spin outside the spheres too.", "This is the lowest state found from five collinear starts. The list's distances and energies, per Sb or Cl atom, are from rougher runs with fewer k-points, on the structure relaxed from parallel spins. With the full k-points, and relaxed only where that promised a gain, this state lies 0.2 meV per Sb or Cl atom below parallel spins. Relaxing this order promised next to no gain, so its structure is the one to which the parallel start relaxed. The gap depends on the order: in r²SCAN+rVV10 and on the same k-points, another state, with a net moment of 1.0 μB per formula unit, has a gap that is 0.16 eV narrower. The list leaves out the state without moments, which lies at +13.8.", "In r²SCAN+rVV10, a gap as narrow as this crystal's is often half the real one, or less.", "By the formula's charges, its Sb has a partly filled s shell, so in the real crystal those ions may split into two valences, and have no moments. In our tests the lowest forms of BaBiO₃, SrBiO₃ and BiO₂ had two Bi sites and no moments."]}}